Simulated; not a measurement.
{"what": "Modifying a surface, as before an etch: added H, on a monolayer of MoS₂", "coverage": "8 H atoms in the cell, which is 5.7 per nm², or 1/2 for each (1×1) cell of the unreconstructed face", "series": "The coverage changes, through 2, 4, 8, 12 and 16 in the cell.", "method": "Plane-wave PAW DFT in our DFT code, with a smooth cutoff centred on 570 eV, a Γ-centred 3×3 mesh, a dipole correction, and Gaussian smearing of 0.02 eV, extrapolated to zero. Slabs and gases were relaxed in r²SCAN+rVV10. RPBE, rev-vdW-DF2 and HSE06 are single points on the r²SCAN+rVV10 structures and lattice, and of those only rev-vdW-DF2 has dispersion. The cell keeps the untreated lattice, so a modified layer can be strained. Energies have no zero-point, thermal or spin–orbit terms, and none is a barrier. Each slab's energy had a search for lower electronic states, spin-polarised ones included (a lighter one in HSE06). Each gas is the lowest of a few shapes, in each functional's own lowest spin, which needn't be the measured ground state.", "starting_surface": "Mo₁₆S₃₂, over 139.5 Å². The sheet has the bulk crystal's lattice, and its lowest plane of atoms is held.", "search": "Basin hopping with short anneals, on the learned potentials PET-MAD-XS and PET-MAD-S (1.6), which have no spin, tried 20,837 structures, with the added atoms on the surface, in its bonds and beneath it. The lowest structures at a neighbouring coverage (after a further search) and with other added elements were also tried here, first on a learned potential. The structure shown was missed by this coverage's own search, and found by a further search from a neighbouring coverage's lowest. The surface's own atoms could move, but none was added or lost. A structure didn't count if a molecule had come off (but for a hydride that hydrogen bonds hold), if two like added atoms had bonded, if one lay among the held atoms, or if it stood over 6 Å above the starting top. DFT calculated 19 of them and relaxed 7, with PET-MAD-S choosing the optimiser's steps. The lowest in this cell needn't be the real surface's form, nor one that it can reach.", "known_errors": "This surface's values haven't been checked against measurements. On elemental metals, r²SCAN+rVV10 overbound 14 measured adatoms by a mean 12% of their bonds (0.41 eV), and RPBE erred by 5%. Against nine measured enthalpies of reactions among main-group gases, the bare electronic energies were off by a mean 2% (0.16 eV) in r²SCAN+rVV10, 8% in RPBE, 5% in rev-vdW-DF2 and 2% in HSE06. Against four of tungsten's fluorides, which also lack spin–orbit coupling, r²SCAN+rVV10 overbound by a mean 7% (0.9 eV). Removal energies haven't been checked against measurements, and aren't etch rates. They can jump by several eV between coverages, with how well the hole heals. Of about 1,600 whose remaining atoms another calculation also reached, a fifth were over 10% lower with the rest in its lowest known form. RPBE's removal energies can be far below the others'. In one test each on Si, TiN and HfO₂, relaxing the slabs in RPBE at its own volume raised them by 1, 5 and 19% (up to 0.65 eV), which closed under a fifth of that difference. A second search, twice as hard and from another seed, ended over 0.05 eV a cell above or below the first in 3 of 78 plain overlayers, and in 33 of 76 rebuilt layers. Those 33 differed by a median 3% of the mean reaction energy (0.04 eV), and four by over 10%. On the same structures and one k-point, VASP differed from our DFT code by a mean 0.7% in both 173 reaction energies (0.01 eV) and 100 removal energies (0.03 eV). Lower structures can still have been missed. A rebuilt layer's shift of levels depends on the structure that its search ended in, which all the methods share. In 76 such layers a second search moved it by a mean 22% (0.24 eV) in r²SCAN+rVV10, and by up to 2 eV, with a change of sign. It moved 78 plain overlayers' shifts by a mean 4%, and seven of those by 0.05 to 0.5 eV.", "doubts": ["Some of these results are doubtful; see the notes after them."], "lowest_structure_in_r²SCAN+rVV10": "Back bonds broken in the cell: 7. Added atoms that lie beneath a neighbour: 0. New bonds among the surface's own atoms: 1 S–S. DFT also reached a lower structure, which doesn't count, as H₂S had come off it. The lowest that doesn't count lies 0.70 eV a cell below this one (8% of the first reaction's size).", "reaction_energies_eV (negative is downhill)": [{"reaction": "1/2 H₂(g) → H(surface)", "mean_from_the_starting_surface": {"r²SCAN+rVV10": 1.06, "RPBE": 1.11, "rev-vdW-DF2": 1.06, "HSE06": 1.07}, "methods_on_its_sign": "they agree", "mean_from_4_to_8_in_the_cell": {"r²SCAN+rVV10": 1.03, "RPBE": 1.05, "rev-vdW-DF2": 1.03, "HSE06": 1.06}}, {"reaction": "H(g) → H(surface)", "mean_from_the_starting_surface": {"r²SCAN+rVV10": -1.28, "RPBE": -1.18, "rev-vdW-DF2": -1.37, "HSE06": -1.19}, "methods_on_its_sign": "they agree"}], "taking_off_an_atom": {"about": "The energy to take one atom of the surface into the gas, alone or with ligands from within 5 Å. PET-MAD-S ranked up to 12 unlike atoms that have enough within that reach, mostly with only their own and the nearest others, and DFT relaxed what the easiest of those left behind. That had no further search, so each value is an upper bound on its reaction's energy in this cell. A lone atom was taken from a modified site. Bonds and moves are net changes, since a like atom can drop into the hole. Only these products were tried.", "from_this_surface": [{"leaves_as": "H₂S(g)", "its_unpaired_electrons_in_r²SCAN+rVV10": 0, "energy_eV": {"RPBE": -0.4, "rev-vdW-DF2": 0.38, "HSE06": 0.0}, "methods_on_the_sign": "they disagree, though the two with dispersion agree", "bonds_cut": {"Mo–S": 1}, "its_ligands": "It had 2 of its 2 ligands already.", "atoms_tried": 11, "largest_move_of_the_rest_Å": 0.4, "doubts": ["Some of these results are doubtful; see the notes after them."], "notes_on_the_results": {"doubts": ["In r²SCAN+rVV10 the program warned of: unconfirmed state.", "In RPBE the program warned of: unconfirmed state.", "In rev-vdW-DF2 the program warned of: unconfirmed state."]}}], "from_the_starting_surface": [{"leaves_as": "S(g)", "its_unpaired_electrons_in_r²SCAN+rVV10": 2, "energy_eV": {"r²SCAN+rVV10": 6.11, "RPBE": 5.17, "rev-vdW-DF2": 6.06, "HSE06": 5.93}, "methods_on_the_sign": "they agree", "bonds_cut": {"Mo–S": 3}, "atoms_tried": 1, "largest_move_of_the_rest_Å": 0.07}]}, "the_modified_layer": {"about": "All in r²SCAN+rVV10, as means over each group. For the surface's own atoms, two numbers are the values before and after the modification. Bonds are judged by distance. A back bond joins two of the starting surface's atoms, other than H and terminal groups, and counts as broken once it's 25% longer or another atom has gone into it. ICOHP (more negative for a stronger covalent bond, and not a bond energy) and the bond order ICOBI come from our DFT code's own, still provisional projection, and compare only between bonds of the same elements. Bader's charges are left out where their basins are in doubt. Löwdin's depend on the projection, and show only trends.", "added_atoms": [{"atoms": "4 H, bonded to 1 S", "height_over_those_Å": 0.14, "Bader_charge_e": 0.05, "Löwdin_charge_e": 0.14, "H–S": {"length_Å": 1.363, "ICOHP_eV": -6.92, "ICOBI": 0.88}}, {"atoms": "2 H, bonded to 3 Mo", "height_over_those_Å": 0.63, "Bader_charge_e": -0.35, "Löwdin_charge_e": -0.14, "H–Mo": {"length_Å": 1.937, "range_Å": [1.78, 2.17], "ICOHP_eV": -1.73, "ICOBI": 0.25}}, {"atoms": "2 H, bonded to 2 Mo", "height_over_those_Å": 0.98, "Bader_charge_e": -0.36, "Löwdin_charge_e": -0.17, "H–Mo": {"length_Å": 1.913, "range_Å": [1.8, 2.02], "ICOHP_eV": -2.1, "ICOBI": 0.34}}], "lowest_and_highest_added_atom_over_the_starting_top_Å": [-1.09, 2.04], "mean_distance_to_the_nearest_like_added_atom_Å": {"H": 2.29}, "the_surface's_atoms": [{"atoms": "4 Mo, bonded to 1 H of the added atoms", "rise_Å": 0.0, "Bader_charge_e": [1.33, 1.23], "change_of_Löwdin_charge_e": -0.04, "size_of_the_Hirshfeld_moment_μB": [0, 0.24], "back_bonds_an_atom": {"before": 6.0, "kept": 5.0, "broken": 1.0}, "kept_back_bonds": {"to": "S", "length_Å": [2.403, 2.42], "ICOHP_eV": [-3.46, -3.36], "ICOBI": [0.652, 0.631]}}, {"atoms": "3 Mo, bonded to 2 H of the added atoms", "rise_Å": 0.02, "Bader_charge_e": [1.33, 1.33], "change_of_Löwdin_charge_e": 0.03, "size_of_the_Hirshfeld_moment_μB": [0, 0.35], "back_bonds_an_atom": {"before": 6.0, "kept": 5.0, "broken": 1.0}, "kept_back_bonds": {"to": "S", "length_Å": [2.403, 2.43], "ICOHP_eV": [-3.46, -3.36], "ICOBI": [0.652, 0.65]}}, {"atoms": "1 S, bonded to 1 H of the added atoms", "rise_Å": 1.12, "Bader_charge_e": [-0.66, -0.37], "change_of_Löwdin_charge_e": -0.15, "back_bonds_an_atom": {"before": 3.0, "kept": 1.0, "broken": 2.0}, "kept_back_bonds": {"to": "Mo", "length_Å": [2.403, 2.593], "ICOHP_eV": [-3.46, -2.62], "ICOBI": [0.652, 0.638]}}, {"atoms": "1 lifted S, bonded to 1 H of the added atoms", "rise_Å": 2.07, "Bader_charge_e": [-0.66, 0.03], "change_of_Löwdin_charge_e": 0.12, "back_bonds_an_atom": {"before": 3.0, "kept": 0.0, "broken": 3.0, "new": {"S": 1.0}}}, {"atoms": "1 S, bonded to 2 H of the added atoms", "rise_Å": 1.22, "Bader_charge_e": [-0.66, -0.07], "change_of_Löwdin_charge_e": 0.14, "back_bonds_an_atom": {"before": 3.0, "kept": 1.0, "broken": 2.0}, "kept_back_bonds": {"to": "Mo", "length_Å": [2.403, 2.745], "ICOHP_eV": [-3.46, -1.75], "ICOBI": [0.652, 0.399]}}], "broken_back_bonds_in_the_cell": 7, "the_cell's_net_and_summed_absolute_moments_μB": {"after": [0.0, 2.5]}}, "levels_eV": {"about": "The edges are the highest filled and lowest empty levels on the mesh, from the vacuum over the top face.", "edges": {"r²SCAN+rVV10": {"before": {"whole_slab": [-6.16, -4.4]}, "after": {"whole_slab": [-5.04, -4.57]}}, "HSE06": {"before": {"whole_slab": [-6.38, -4.23]}, "after": {"whole_slab": [-5.3, -4.3]}}}, "rise_of_the_vacuum_level_over_the_held_atoms'_potential": {"r²SCAN+rVV10": -0.38, "RPBE": -0.32, "rev-vdW-DF2": -0.35, "HSE06": -0.41}}, "other_structures": {"others_that_r²SCAN+rVV10_relaxed_to_within_0.01_to_0.2_eV_a_cell": 0, "some_with_other_sites_or_bonds (which needn't be the next lowest)": [{"r²SCAN+rVV10_energy_above_this_one_eV_a_cell": 2.16, "added_atoms": "5 H bonded to 3 Mo; 3 H bonded to 1 S. Broken bonds of the surface's own: 0."}, {"r²SCAN+rVV10_energy_above_this_one_eV_a_cell": 2.74, "added_atoms": "5 H bonded to 1 S; 3 H bonded to 3 Mo. Broken bonds of the surface's own: 0."}]}, "structure": {"about": "Relaxed in r²SCAN+rVV10, in Cartesian Å, and without its 0 deepest atoms.", "cell": [[12.693, 0.0, 0.0], [-6.346, 10.992, 0.0], [0.0, 0.0, 23.0]], "added": ["H 7.29 4.81 7.16", "H -2.51 9.34 6.58", "H 3.21 0.22 6.56", "H 7.81 8.00 6.35", "H 7.52 6.04 4.53", "H 4.87 1.35 4.51", "H -3.20 9.41 4.43", "H -4.71 8.18 4.03"], "others": ["S 6.44 3.76 7.19", "S -1.95 10.59 6.34", "S -3.65 7.44 6.24", "S 6.32 9.20 5.14", "S 1.62 6.40 5.12", "S 11.10 0.93 5.12", "S 1.61 0.88 5.12", "S 0.01 3.65 5.12", "S 3.17 9.16 5.12", "S 4.81 6.43 5.11", "S 7.89 0.91 5.11", "S 9.50 3.71 5.11", "S 3.19 3.59 5.10", "S -1.48 6.37 5.09", "S 6.35 3.67 5.08", "S 0.03 9.11 5.08", "Mo -3.17 7.36 3.69", "Mo -1.65 10.11 3.65", "Mo 9.51 1.84 3.57", "Mo 3.18 7.33 3.57", "Mo 1.59 4.57 3.57", "Mo 0.00 1.83 3.56", "Mo 4.75 10.09 3.56", "Mo 4.77 4.57 3.56", "Mo -1.58 4.57 3.56", "Mo 1.59 10.08 3.56", "Mo 6.33 1.86 3.55", "Mo 7.89 4.58 3.55", "Mo 0.03 7.31 3.54", "Mo 6.36 7.35 3.53", "Mo -4.76 10.09 3.52", "Mo 3.17 1.78 3.52", "S 7.93 6.41 2.01", "S 7.93 0.92 2.01", "S 6.35 3.67 2.01", "S 4.76 6.41 2.01", "S 9.52 3.67 2.01", "S -1.59 6.41 2.01", "S 0.00 9.16 2.01", "S 3.17 9.16 2.01", "S 1.59 6.41 2.01", "S -3.17 9.16 2.01", "S 6.35 9.16 2.01", "S 3.17 3.67 2.01", "S 4.76 0.92 2.01", "S 11.10 0.92 2.01", "S 0.00 3.67 2.01", "S 1.59 0.92 2.00"]}, "notes_on_the_results": {"doubts": ["In r²SCAN+rVV10 the program warned of: unconfirmed state.", "In RPBE the program warned of: unconfirmed state.", "In rev-vdW-DF2 the program warned of: unconfirmed state."]}, "run_times": ["r²SCAN+rVV10 relaxation of the starting surface in our DFT code, with other functionals' single points (48 atoms): 445 s on 16 vCPUs (AMD EPYC).", "r²SCAN+rVV10 relaxations of a gas in our DFT code, with other functionals' single points, 4 runs (1 to 3 atoms): 29 to 671 s each on 8 vCPUs (AMD EPYC).", "relaxations with the treatment undone, on the learned potential PET-MAD-S (1.6): 18 s on 16 vCPUs (Intel Xeon 6975P-C).", "r²SCAN+rVV10 relaxations of the surfaces that products leave behind, in our DFT code, with other functionals' single points, 3 runs (47 to 53 atoms): 593 to 4,055 s each on 16 vCPUs (AMD EPYC).", "HSE06 single points in our DFT code, from r²SCAN+rVV10's states, 2 runs (47 to 56 atoms): 60 to 65 s each on one H100.", "basin hopping on the learned potentials PET-MAD-XS and PET-MAD-S (1.6), 4 runs (56 atoms): 861 to 1,621 s each on 16 vCPUs (AMD EPYC, Intel Xeon).", "r²SCAN+rVV10 relaxations of a coverage's candidates in our DFT code, with other functionals' single points, 2 runs (56 atoms): 2,576 to 14,204 s each on 16 vCPUs (AMD EPYC).", "relaxations with a learned potential, and not DFT, 3 runs (56 atoms): 1 to 7 s each on one shared H100."]}